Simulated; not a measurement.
{"material": "amorphous Sr₀.₈In₀.₂O₁.₁ on 4H-SiC", "family": "amorphous insulators on GaN and silicon carbide", "design": {"channel": "4H-SiC", "host": "Sr", "guest": "In", "share": 0.2, "nitrogen": 0}, "what": "one periodic stack of amorphous Sr₀.₈In₀.₂O₁.₁ and 4H-SiC(0001), with two interfaces", "formula": "In10Sr40C120H24O67Si120", "method": "Quenched from the melt with the learned potential PET-MAD, and partly relaxed in r²SCAN with the channel's inner planes held. The barriers use this stack's line-up, HSE06 edges for the channel, and dielectric-dependent PBE0 edges for the vibrating glass. The channel is two mirrored halves, whose backs are capped with hydrogen and face each other across a gap.", "check_against_measurements": {"summary": "Barriers for holes were compared with 18 photoemission values from three groups, mostly of simple oxides on GaN. A change of insulator within one group's values was 0.63 eV off, against 1.03 eV for predicting no change, but among the metal oxides alone it was hardly better than predicting no change. Barriers for electrons failed the same check (1.6 eV off, no better than no change), and oxynitrides, the interface's own dipole and the other properties are unchecked.", "properties": {"barrier for holes": {"bar": "missed, with an error in a change of 0.63 eV, where 0.5 was allowed and predicting no change gives 1.03", "least_change_taken_as_resolved": "0.65 eV"}}, "failed": {"barrier for electrons": "an error in a change of 1.63 eV, against a bar of 0.50 and 1.60 for predicting no change"}}, "known_limit": "Against 12 measured cases on GaN and SiC, ten of this method's conduction edges were within about 0.8 eV, as often high as low. MgO's was about 3 eV too low, and that of an oxide of Al and Ti 1.5 eV too high. So a change in the barrier for electrons between insulators was no better than predicting none.", "caveats": ["By our own rule, a cell is partly crystallised if its cations' strongest Bragg peak is over half a perfect crystal's. Glassy ones have 0.15 to 0.4 of it, and some lie between.", "The hybrid's gaps of these glasses can miss those of real films by about 2 eV either way. Silica's is 9.9 eV against a measured 8.9 (Afanas'ev and Stesmans, 2000), and MgO's barriers on GaN are 2.3 eV for holes and 0.1 for electrons, against a measured 1.2 and 2.8 (Supardan and colleagues, 2019)."], "quench_ps": 13.8, "partly_crystallised": false, "strongest_bragg_peak_of_the_cations": 0.279, "barriers_ev": {"electrons": -1.486, "holes": 2.514}, "r2scan_gap_at_one_k_point_ev": 0.685, "largest_force_left_ev_angstrom": 0.128, "structure_from_learned_potential": {"lattice_angstrom": [[9.228, 5.328, 0.0], [-9.228, 5.328, 0.0], [0.0, 0.0, 53.093]], "sites_fractional": [["Si", 0.9958, 0.4979, 0.5178], ["Si", 0.1649, 0.8306, 0.5172], ["Si", 0.0003, 0.9979, 0.5188], ["Si", 0.1725, 0.3391, 0.5171], ["Si", 0.3334, 0.675, 0.5163], ["Si", 0.3247, 0.1616, 0.517], ["Si", 0.5009, 0.5001, 0.507], ["Si", 0.6591, 0.8319, 0.5176], ["Si", 0.5041, 0.0071, 0.5174], ["Si", 0.6687, 0.3353, 0.5181], ["Si", 0.8322, 0.6698, 0.5169], ["Si", 0.8416, 0.1658, 0.5174], ["C", 0.1638, 0.6647, 0.5045], ["C", 0.3332, 1.0, 0.5049], ["C", 0.163, 0.1672, 0.5048], ["C", 0.336, 0.5064, 0.5038], ["C", 0.4996, 0.8384, 0.5043], ["C", 0.4979, 0.3298, 0.5049], ["C", 0.6662, 0.6695, 0.5036], ["C", 0.8316, 0.9943, 0.5055], ["C", 0.6725, 0.171, 0.5054], ["C", 0.831, 0.5015, 0.5049], ["C", 0.0004, 0.8343, 0.5049], ["C", 0.0037, 0.3356, 0.5048], ["Si", 0.1658, 0.6665, 0.4692], ["Si", 0.3328, 0.9993, 0.4693], ["Si", 0.1645, 0.1656, 0.4694], ["Si", 0.3324, 0.5012, 0.4679], ["Si", 0.5001, 0.8351, 0.469], ["Si", 0.4998, 0.3312, 0.4683], ["Si", 0.6679, 0.6687, 0.4679], ["Si", 0.8331, 0.999, 0.4696], ["Si", 0.6684, 0.1677, 0.4696], ["Si", 0.8335, 0.5001, 0.4694], ["Si", 0.0005, 0.8339, 0.4694], ["Si", 0.0002, 0.3334, 0.4694], ["C", 0.1667, 0.5, 0.457], ["C", 0.3333, 0.8333, 0.457], ["C", 0.1667, 1.0, 0.457], ["C", 0.3333, 0.3333, 0.457], ["C", 0.5, 0.6667, 0.457], ["C", 0.5, 0.1667, 0.457], ["C", 0.6667, 0.5, 0.457], ["C", 0.8333, 0.8333, 0.457], ["C", 0.6667, 1.0, 0.457], ["C", 0.8333, 0.3333, 0.457], ["C", 0.0, 0.6667, 0.457], ["C", 0.0, 0.1667, 0.457], ["Si", 0.1667, 0.5, 0.4213], ["Si", 0.3333, 0.8333, 0.4213], ["Si", 0.1667, 1.0, 0.4213], ["Si", 0.3333, 0.3333, 0.4213], ["Si", 0.5, 0.6667, 0.4213], ["Si", 0.5, 0.1667, 0.4213], ["Si", 0.6667, 0.5, 0.4213], ["Si", 0.8333, 0.8333, 0.4213], ["Si", 0.6667, 1.0, 0.4213], ["Si", 0.8333, 0.3333, 0.4213], ["Si", 0.0, 0.6667, 0.4213], ["Si", 0.0, 0.1667, 0.4213], ["C", 0.1667, 0.6667, 0.4094], ["C", 0.3333, 0.0, 0.4094], ["C", 0.1667, 0.1667, 0.4094], ["C", 0.3333, 0.5, 0.4094], ["C", 0.5, 0.8333, 0.4094], ["C", 0.5, 0.3333, 0.4094], ["C", 0.6667, 0.6667, 0.4094], ["C", 0.8333, 0.0, 0.4094], ["C", 0.6667, 0.1667, 0.4094], ["C", 0.8333, 0.5, 0.4094], ["C", 0.0, 0.8333, 0.4094], ["C", 0.0, 0.3333, 0.4094], ["Si", 0.1667, 0.6667, 0.3739], ["Si", 0.3333, 0.0, 0.3739], ["Si", 0.1667, 0.1667, 0.3739], ["Si", 0.3333, 0.5, 0.3739], ["Si", 0.5, 0.8333, 0.3739], ["Si", 0.5, 0.3333, 0.3739], ["Si", 0.6667, 0.6667, 0.3739], ["Si", 0.8333, 0.0, 0.3739], ["Si", 0.6667, 0.1667, 0.3739], ["Si", 0.8333, 0.5, 0.3739], ["Si", 0.0, 0.8333, 0.3739], ["Si", 0.0, 0.3333, 0.3739], ["C", 1.0, 0.5, 0.3621], ["C", 0.1667, 0.8333, 0.3621], ["C", 0.0, 0.0, 0.3621], ["C", 0.1667, 0.3333, 0.3621], ["C", 0.3333, 0.6667, 0.3621], ["C", 0.3333, 0.1667, 0.3621], ["C", 0.5, 0.5, 0.3621], ["C", 0.6667, 0.8333, 0.3621], ["C", 0.5, 1.0, 0.3621], ["C", 0.6667, 0.3333, 0.3621], ["C", 0.8333, 0.6667, 0.3621], ["C", 0.8333, 0.1667, 0.3621], ["Si", 1.0, 0.5, 0.3265], ["Si", 0.1667, 0.8333, 0.3265], ["Si", 0.0, 0.0, 0.3265], ["Si", 0.1667, 0.3333, 0.3265], ["Si", 0.3333, 0.6667, 0.3265], ["Si", 0.3333, 0.1667, 0.3265], ["Si", 0.5, 0.5, 0.3265], ["Si", 0.6667, 0.8333, 0.3265], ["Si", 0.5, 1.0, 0.3265], ["Si", 0.6667, 0.3333, 0.3265], ["Si", 0.8333, 0.6667, 0.3265], ["Si", 0.8333, 0.1667, 0.3265], ["C", 0.1667, 0.6667, 0.3146], ["C", 0.3333, 0.0, 0.3146], ["C", 0.1667, 0.1667, 0.3146], ["C", 0.3333, 0.5, 0.3146], ["C", 0.5, 0.8333, 0.3146], ["C", 0.5, 0.3333, 0.3146], ["C", 0.6667, 0.6667, 0.3146], ["C", 0.8333, 0.0, 0.3146], ["C", 0.6667, 0.1667, 0.3146], ["C", 0.8333, 0.5, 0.3146], ["C", 0.0, 0.8333, 0.3146], ["C", 0.0, 0.3333, 0.3146], ["H", 0.1667, 0.6667, 0.2944], ["H", 0.3333, 0.0, 0.2944], ["H", 0.1667, 0.1667, 0.2944], ["H", 0.3333, 0.5, 0.2944], ["H", 0.5, 0.8333, 0.2944], ["H", 0.5, 0.3333, 0.2944], ["H", 0.6667, 0.6667, 0.2944], ["H", 0.8333, 0.0, 0.2944], ["H", 0.6667, 0.1667, 0.2944], ["H", 0.8333, 0.5, 0.2944], ["H", 0.0, 0.8333, 0.2944], ["H", 0.0, 0.3333, 0.2944], ["Si", 0.0047, 0.5007, 0.9991], ["Si", 0.1666, 0.8324, 0.0092], ["Si", 0.0035, 0.0016, 0.998], ["Si", 0.1706, 0.3385, 0.9999], ["Si", 0.3419, 0.673, 0.9993], ["Si", 0.3304, 0.1692, 0.0], ["Si", 0.5029, 0.5044, 0.9983], ["Si", 0.6706, 0.8413, 0.9988], ["Si", 0.4946, 0.9986, 0.9995], ["Si", 0.6675, 0.3315, 0.9972], ["Si", 0.8347, 0.664, 0.9969], ["Si", 0.838, 0.1696, 0.9984], ["C", 0.1707, 0.6668, 0.0122], ["C", 0.332, 0.0024, 0.0131], ["C", 0.1655, 0.1688, 0.0118], ["C", 0.337, 0.5045, 0.0116], ["C", 0.5026, 0.8371, 0.012], ["C", 0.5019, 0.3349, 0.0108], ["C", 0.6714, 0.6708, 0.0104], ["C", 0.8387, 0.0035, 0.0112], ["C", 0.6665, 0.1656, 0.0105], ["C", 0.8354, 0.4996, 0.0103], ["C", 0.9986, 0.8323, 0.0113], ["C", 0.0023, 0.3357, 0.0117], ["Si", 0.1673, 0.6652, 0.0482], ["Si", 0.3345, 0.0017, 0.0485], ["Si", 0.166, 0.1675, 0.0471], ["Si", 0.3347, 0.5009, 0.047], ["Si", 0.5013, 0.834, 0.0472], ["Si", 0.5008, 0.3343, 0.0466], ["Si", 0.6673, 0.667, 0.0463], ["Si", 0.8345, 0.0012, 0.0467], ["Si", 0.6672, 0.1666, 0.0465], ["Si", 0.8326, 0.4991, 0.0464], ["Si", 0.9978, 0.8331, 0.0478], ["Si", 0.9996, 0.3331, 0.047], ["C", 0.1667, 0.5, 0.0592], ["C", 0.3333, 0.8333, 0.0592], ["C", 0.1667, 1.0, 0.0592], ["C", 0.3333, 0.3333, 0.0592], ["C", 0.5, 0.6667, 0.0592], ["C", 0.5, 0.1667, 0.0592], ["C", 0.6667, 0.5, 0.0592], ["C", 0.8333, 0.8333, 0.0592], ["C", 0.6667, 1.0, 0.0592], ["C", 0.8333, 0.3333, 0.0592], ["C", 0.0, 0.6667, 0.0592], ["C", 0.0, 0.1667, 0.0592], ["Si", 0.1667, 0.5, 0.0948], ["Si", 0.3333, 0.8333, 0.0948], ["Si", 0.1667, 1.0, 0.0948], ["Si", 0.3333, 0.3333, 0.0948], ["Si", 0.5, 0.6667, 0.0948], ["Si", 0.5, 0.1667, 0.0948], ["Si", 0.6667, 0.5, 0.0948], ["Si", 0.8333, 0.8333, 0.0948], ["Si", 0.6667, 1.0, 0.0948], ["Si", 0.8333, 0.3333, 0.0948], ["Si", 0.0, 0.6667, 0.0948], ["Si", 0.0, 0.1667, 0.0948], ["C", 0.1667, 0.6667, 0.1067], ["C", 0.3333, 0.0, 0.1067], ["C", 0.1667, 0.1667, 0.1067], ["C", 0.3333, 0.5, 0.1067], ["C", 0.5, 0.8333, 0.1067], ["C", 0.5, 0.3333, 0.1067], ["C", 0.6667, 0.6667, 0.1067], ["C", 0.8333, 0.0, 0.1067], ["C", 0.6667, 0.1667, 0.1067], ["C", 0.8333, 0.5, 0.1067], ["C", 0.0, 0.8333, 0.1067], ["C", 0.0, 0.3333, 0.1067], ["Si", 0.1667, 0.6667, 0.1423], ["Si", 0.3333, 0.0, 0.1423], ["Si", 0.1667, 0.1667, 0.1423], ["Si", 0.3333, 0.5, 0.1423], ["Si", 0.5, 0.8333, 0.1423], ["Si", 0.5, 0.3333, 0.1423], ["Si", 0.6667, 0.6667, 0.1423], ["Si", 0.8333, 0.0, 0.1423], ["Si", 0.6667, 0.1667, 0.1423], ["Si", 0.8333, 0.5, 0.1423], ["Si", 0.0, 0.8333, 0.1423], ["Si", 0.0, 0.3333, 0.1423], ["C", 1.0, 0.5, 0.154], ["C", 0.1667, 0.8333, 0.154], ["C", 0.0, 0.0, 0.154], ["C", 0.1667, 0.3333, 0.154], ["C", 0.3333, 0.6667, 0.154], ["C", 0.3333, 0.1667, 0.154], ["C", 0.5, 0.5, 0.154], ["C", 0.6667, 0.8333, 0.154], ["C", 0.5, 1.0, 0.154], ["C", 0.6667, 0.3333, 0.154], ["C", 0.8333, 0.6667, 0.154], ["C", 0.8333, 0.1667, 0.154], ["Si", 1.0, 0.5, 0.1897], ["Si", 0.1667, 0.8333, 0.1897], ["Si", 0.0, 0.0, 0.1897], ["Si", 0.1667, 0.3333, 0.1897], ["Si", 0.3333, 0.6667, 0.1897], ["Si", 0.3333, 0.1667, 0.1897], ["Si", 0.5, 0.5, 0.1897], ["Si", 0.6667, 0.8333, 0.1897], ["Si", 0.5, 1.0, 0.1897], ["Si", 0.6667, 0.3333, 0.1897], ["Si", 0.8333, 0.6667, 0.1897], ["Si", 0.8333, 0.1667, 0.1897], ["C", 0.1667, 0.6667, 0.2016], ["C", 0.3333, 0.0, 0.2016], ["C", 0.1667, 0.1667, 0.2016], ["C", 0.3333, 0.5, 0.2016], ["C", 0.5, 0.8333, 0.2016], ["C", 0.5, 0.3333, 0.2016], ["C", 0.6667, 0.6667, 0.2016], ["C", 0.8333, 0.0, 0.2016], ["C", 0.6667, 0.1667, 0.2016], ["C", 0.8333, 0.5, 0.2016], ["C", 0.0, 0.8333, 0.2016], ["C", 0.0, 0.3333, 0.2016], ["H", 0.1667, 0.6667, 0.2217], ["H", 0.3333, 0.0, 0.2217], ["H", 0.1667, 0.1667, 0.2217], ["H", 0.3333, 0.5, 0.2217], ["H", 0.5, 0.8333, 0.2217], ["H", 0.5, 0.3333, 0.2217], ["H", 0.6667, 0.6667, 0.2217], ["H", 0.8333, 0.0, 0.2217], ["H", 0.6667, 0.1667, 0.2217], ["H", 0.8333, 0.5, 0.2217], ["H", 0.0, 0.8333, 0.2217], ["H", 0.0, 0.3333, 0.2217], ["O", 0.5725, 0.6919, 0.8369], ["Sr", 0.862, 0.035, 0.6691], ["Sr", 0.0249, 0.1717, 0.9415], ["Sr", 0.7807, 0.0713, 0.8771], ["Sr", 0.0739, 0.2157, 0.5774], ["O", 0.6579, 0.3354, 0.5487], ["O", 0.3823, 0.3572, 0.8539], ["O", 0.5179, 0.9061, 0.8047], ["Sr", 0.5468, 0.9715, 0.7607], ["O", 0.7916, 0.5712, 0.6519], ["O", 0.2115, 0.3699, 0.5466], ["Sr", 0.4267, 0.5276, 0.7572], ["Sr", 0.226, 0.9956, 0.7065], ["O", 0.5978, 0.861, 0.9046], ["Sr", 0.9492, 0.586, 0.6999], ["In", 0.0806, 0.4194, 0.8906], ["Sr", 0.8186, 0.5339, 0.5766], ["O", 0.6469, 0.9727, 0.5995], ["O", 0.3399, 0.9311, 0.5935], ["Sr", 0.3952, 0.8998, 0.8902], ["O", 0.8349, 0.8923, 0.6312], ["O", 0.2423, 0.4029, 0.9156], ["O", 0.6695, 0.3289, 0.9665], ["O", 0.1344, 0.6021, 0.9159], ["O", 0.3786, 0.5016, 0.7137], ["Sr", 0.8068, 0.8509, 0.5797], ["O", 0.9791, 0.49, 0.5478], ["O", 0.3457, 0.687, 0.9689], ["O", 0.7334, 0.4059, 0.8368], ["O", 0.3791, 0.6529, 0.5969], ["O", 0.5702, 0.0827, 0.8652], ["Sr", 0.6279, 0.1496, 0.8205], ["O", 0.9957, 0.7636, 0.597], ["Sr", 0.4309, 0.7733, 0.7061], ["O", 0.0456, 0.2018, 0.8784], ["O", 0.0078, 0.9938, 0.5499], ["O", 0.4052, 0.1267, 0.6699], ["O", 0.0042, 0.4229, 0.7364], ["Sr", 0.6723, 0.6958, 0.9406], ["Sr", 0.7278, 0.8996, 0.8107], ["Sr", 0.4993, 0.595, 0.8805], ["O", 0.0267, 0.0828, 0.7103], ["Sr", 0.1518, 0.625, 0.5795], ["In", 0.1464, 0.5777, 0.762], ["In", 0.5883, 0.186, 0.6929], ["O", 0.0778, 0.5577, 0.6602], ["O", 0.6872, 0.8182, 0.6991], ["O", 0.6523, 0.3048, 0.6123], ["Sr", 0.875, 0.3649, 0.6412], ["O", 0.6172, 0.4934, 0.9076], ["O", 0.0137, 0.9909, 0.9677], ["Sr", 0.885, 0.7433, 0.7734], ["Sr", 0.1386, 0.2912, 0.836], ["O", 0.6314, 0.8075, 0.5479], ["O", 0.641, 0.5916, 0.5972], ["Sr", 0.4621, 0.1853, 0.5788], ["O", 0.1566, 0.516, 0.8538], ["O", 0.4471, 0.4667, 0.6471], ["O", 0.312, 0.1561, 0.5469], ["Sr", 0.6593, 0.331, 0.8789], ["Sr", 0.1302, 0.3451, 0.7023], ["Sr", 0.2334, 0.1608, 0.6446], ["In", 0.2147, 0.5269, 0.9453], ["Sr", 0.5129, 0.0395, 0.6345], ["O", 0.1767, 0.3467, 0.9692], ["O", 0.6862, 0.3952, 0.7075], ["O", 0.3377, 0.6804, 0.5468], ["O", 0.2213, 0.1333, 0.5991], ["O", 0.6415, 0.5453, 0.7767], ["O", 0.4142, 0.7967, 0.6552], ["Sr", 0.9364, 0.2168, 0.7719], ["Sr", 0.4528, 0.5485, 0.5651], ["O", 0.8679, 0.1593, 0.547], ["O", 0.8096, 0.6784, 0.5464], ["O", 0.032, 0.5149, 0.9689], ["O", 0.34, 0.0629, 0.9135], ["O", 0.3144, 0.1517, 0.9701], ["Sr", 0.7503, 0.4105, 0.7529], ["Sr", 0.8683, 0.4847, 0.9375], ["O", 0.8468, 0.6663, 0.9664], ["O", 0.4825, 0.0335, 0.7207], ["O", 0.1607, 0.8165, 0.5475], ["O", 0.3618, 0.7136, 0.7542], ["In", 0.8502, 0.9006, 0.7257], ["O", 0.9977, 0.6041, 0.7831], ["Sr", 0.2213, 0.9279, 0.9507], ["O", 0.7168, 0.2137, 0.7763], ["In", 0.2172, 0.7774, 0.6626], ["O", 0.8784, 0.1625, 0.8212], ["O", 0.0852, 0.2624, 0.6584], ["O", 0.1856, 0.4508, 0.7913], ["In", 0.933, 0.7712, 0.6342], ["O", 0.8105, 0.9417, 0.764], ["Sr", 0.5726, 0.7489, 0.6281], ["Sr", 0.269, 0.218, 0.8895], ["Sr", 0.2264, 0.4873, 0.6354], ["O", 0.5041, 0.5098, 0.9679], ["Sr", 0.3541, 0.677, 0.8202], ["In", 0.1604, 0.9478, 0.5762], ["O", 0.0048, 0.3808, 0.6022], ["O", 0.848, 0.1754, 0.9678], ["O", 0.8543, 0.3035, 0.9024], ["O", 0.1069, 0.8917, 0.6583], ["In", 0.4722, 0.8588, 0.5745], ["Sr", 0.9586, 0.463, 0.8212], ["Sr", 0.6389, 0.0264, 0.9429], ["Sr", 0.7691, 0.2152, 0.5792], ["In", 0.6092, 0.4577, 0.6282], ["O", 0.2016, 0.7677, 0.7017], ["Sr", 0.474, 0.3168, 0.9418], ["Sr", 0.5724, 0.4785, 0.8216], ["O", 0.6704, 0.8601, 0.9687], ["Sr", 0.5847, 0.5434, 0.6896], ["O", 0.4579, 0.988, 0.9698], ["O", 0.7148, 0.1539, 0.6664], ["O", 0.5179, 0.0222, 0.548], ["O", 0.9148, 0.7458, 0.7301]]}, "structure_after_r2scan": {"lattice_angstrom": [[9.228, 5.328, 0.0], [-9.228, 5.328, 0.0], [0.0, 0.0, 53.093]], "sites_fractional": [["Si", 0.9936, 0.495, 0.5172], ["Si", 0.164, 0.8285, 0.5173], ["Si", 0.9978, 0.9933, 0.5186], ["Si", 0.1684, 0.3377, 0.5165], ["Si", 0.3321, 0.6714, 0.516], ["Si", 0.3243, 0.1655, 0.5171], ["Si", 0.5007, 0.4986, 0.5067], ["Si", 0.6578, 0.8293, 0.5174], ["Si", 0.5023, 0.0037, 0.5175], ["Si", 0.6664, 0.3309, 0.5176], ["Si", 0.8297, 0.6654, 0.5167], ["Si", 0.8403, 0.1635, 0.5172], ["C", 0.1629, 0.6629, 0.5046], ["C", 0.332, 0.0005, 0.5058], ["C", 0.1603, 0.1653, 0.505], ["C", 0.3349, 0.5036, 0.5037], ["C", 0.498, 0.8361, 0.5044], ["C", 0.4977, 0.329, 0.5045], ["C", 0.6657, 0.6682, 0.5036], ["C", 0.8303, 0.9922, 0.5056], ["C", 0.6706, 0.1672, 0.5055], ["C", 0.829, 0.4986, 0.5048], ["C", 0.999, 0.8307, 0.5051], ["C", 0.0008, 0.3333, 0.5044], ["Si", 0.1657, 0.6663, 0.4692], ["Si", 0.3325, 0.9994, 0.4697], ["Si", 0.1638, 0.165, 0.4694], ["Si", 0.3325, 0.5008, 0.4677], ["Si", 0.4999, 0.8349, 0.469], ["Si", 0.4997, 0.3312, 0.468], ["Si", 0.6678, 0.6685, 0.4678], ["Si", 0.8329, 0.9985, 0.4696], ["Si", 0.6682, 0.167, 0.4696], ["Si", 0.8331, 0.4995, 0.4693], ["Si", 0.0003, 0.8331, 0.4694], ["Si", 0.9997, 0.3328, 0.4691], ["C", 0.1667, 0.5, 0.457], ["C", 0.3333, 0.8333, 0.457], ["C", 0.1667, 1.0, 0.457], ["C", 0.3333, 0.3333, 0.457], ["C", 0.5, 0.6667, 0.457], ["C", 0.5, 0.1667, 0.457], ["C", 0.6667, 0.5, 0.457], ["C", 0.8333, 0.8333, 0.457], ["C", 0.6667, 1.0, 0.457], ["C", 0.8333, 0.3333, 0.457], ["C", 0.0, 0.6667, 0.457], ["C", 0.0, 0.1667, 0.457], ["Si", 0.1667, 0.5, 0.4213], ["Si", 0.3333, 0.8333, 0.4213], ["Si", 0.1667, 1.0, 0.4213], ["Si", 0.3333, 0.3333, 0.4213], ["Si", 0.5, 0.6667, 0.4213], ["Si", 0.5, 0.1667, 0.4213], ["Si", 0.6667, 0.5, 0.4213], ["Si", 0.8333, 0.8333, 0.4213], ["Si", 0.6667, 1.0, 0.4213], ["Si", 0.8333, 0.3333, 0.4213], ["Si", 0.0, 0.6667, 0.4213], ["Si", 0.0, 0.1667, 0.4213], ["C", 0.1667, 0.6667, 0.4094], ["C", 0.3333, 0.0, 0.4094], ["C", 0.1667, 0.1667, 0.4094], ["C", 0.3333, 0.5, 0.4094], ["C", 0.5, 0.8333, 0.4094], ["C", 0.5, 0.3333, 0.4094], ["C", 0.6667, 0.6667, 0.4094], ["C", 0.8333, 0.0, 0.4094], ["C", 0.6667, 0.1667, 0.4094], ["C", 0.8333, 0.5, 0.4094], ["C", 0.0, 0.8333, 0.4094], ["C", 0.0, 0.3333, 0.4094], ["Si", 0.1667, 0.6667, 0.3739], ["Si", 0.3333, 0.0, 0.3739], ["Si", 0.1667, 0.1667, 0.3739], ["Si", 0.3333, 0.5, 0.3739], ["Si", 0.5, 0.8333, 0.3739], ["Si", 0.5, 0.3333, 0.3739], ["Si", 0.6667, 0.6667, 0.3739], ["Si", 0.8333, 0.0, 0.3739], ["Si", 0.6667, 0.1667, 0.3739], ["Si", 0.8333, 0.5, 0.3739], ["Si", 0.0, 0.8333, 0.3739], ["Si", 0.0, 0.3333, 0.3739], ["C", 1.0, 0.5, 0.3621], ["C", 0.1667, 0.8333, 0.3621], ["C", 0.0, 0.0, 0.3621], ["C", 0.1667, 0.3333, 0.3621], ["C", 0.3333, 0.6667, 0.3621], ["C", 0.3333, 0.1667, 0.3621], ["C", 0.5, 0.5, 0.3621], ["C", 0.6667, 0.8333, 0.3621], ["C", 0.5, 1.0, 0.3621], ["C", 0.6667, 0.3333, 0.3621], ["C", 0.8333, 0.6667, 0.3621], ["C", 0.8333, 0.1667, 0.3621], ["Si", 1.0, 0.5, 0.3265], ["Si", 0.1667, 0.8333, 0.3265], ["Si", 0.0, 0.0, 0.3265], ["Si", 0.1667, 0.3333, 0.3265], ["Si", 0.3333, 0.6667, 0.3265], ["Si", 0.3333, 0.1667, 0.3265], ["Si", 0.5, 0.5, 0.3265], ["Si", 0.6667, 0.8333, 0.3265], ["Si", 0.5, 1.0, 0.3265], ["Si", 0.6667, 0.3333, 0.3265], ["Si", 0.8333, 0.6667, 0.3265], ["Si", 0.8333, 0.1667, 0.3265], ["C", 0.1667, 0.6667, 0.3146], ["C", 0.3333, 0.0, 0.3146], ["C", 0.1667, 0.1667, 0.3146], ["C", 0.3333, 0.5, 0.3146], ["C", 0.5, 0.8333, 0.3146], ["C", 0.5, 0.3333, 0.3146], ["C", 0.6667, 0.6667, 0.3146], ["C", 0.8333, 0.0, 0.3146], ["C", 0.6667, 0.1667, 0.3146], ["C", 0.8333, 0.5, 0.3146], ["C", 0.0, 0.8333, 0.3146], ["C", 0.0, 0.3333, 0.3146], ["H", 0.1667, 0.6667, 0.2944], ["H", 0.3333, 0.0, 0.2944], ["H", 0.1667, 0.1667, 0.2944], ["H", 0.3333, 0.5, 0.2944], ["H", 0.5, 0.8333, 0.2944], ["H", 0.5, 0.3333, 0.2944], ["H", 0.6667, 0.6667, 0.2944], ["H", 0.8333, 0.0, 0.2944], ["H", 0.6667, 0.1667, 0.2944], ["H", 0.8333, 0.5, 0.2944], ["H", 0.0, 0.8333, 0.2944], ["H", 0.0, 0.3333, 0.2944], ["Si", 0.0054, 0.5003, 0.9993], ["Si", 0.1665, 0.8318, 0.0095], ["Si", 0.0022, 0.9999, 0.9985], ["Si", 0.1697, 0.3368, 0.9998], ["Si", 0.3414, 0.6727, 0.9993], ["Si", 0.329, 0.1677, 0.0004], ["Si", 0.5018, 0.5027, 0.9985], ["Si", 0.6702, 0.8394, 0.9991], ["Si", 0.4953, 0.9984, 0.9998], ["Si", 0.668, 0.3308, 0.9979], ["Si", 0.8353, 0.6631, 0.9973], ["Si", 0.8376, 0.1684, 0.9985], ["C", 0.1707, 0.6665, 0.0122], ["C", 0.3322, 0.0018, 0.0131], ["C", 0.1648, 0.168, 0.0119], ["C", 0.3362, 0.5034, 0.0113], ["C", 0.5027, 0.8363, 0.0119], ["C", 0.5015, 0.3339, 0.0106], ["C", 0.6707, 0.6692, 0.0102], ["C", 0.8377, 0.0023, 0.0112], ["C", 0.667, 0.1651, 0.0106], ["C", 0.8358, 0.4988, 0.0104], ["C", 0.9984, 0.8313, 0.0115], ["C", 0.0021, 0.3347, 0.0116], ["Si", 0.1673, 0.6653, 0.0483], ["Si", 0.3342, 0.0014, 0.0486], ["Si", 0.1657, 0.1675, 0.0472], ["Si", 0.3345, 0.5008, 0.0469], ["Si", 0.5012, 0.8337, 0.0472], ["Si", 0.5005, 0.334, 0.0466], ["Si", 0.6673, 0.6666, 0.0463], ["Si", 0.8344, 0.0011, 0.0467], ["Si", 0.6673, 0.1663, 0.0466], ["Si", 0.8328, 0.4989, 0.0465], ["Si", 0.9979, 0.8328, 0.048], ["Si", 0.9995, 0.3328, 0.047], ["C", 0.1667, 0.5, 0.0592], ["C", 0.3333, 0.8333, 0.0592], ["C", 0.1667, 1.0, 0.0592], ["C", 0.3333, 0.3333, 0.0592], ["C", 0.5, 0.6667, 0.0592], ["C", 0.5, 0.1667, 0.0592], ["C", 0.6667, 0.5, 0.0592], ["C", 0.8333, 0.8333, 0.0592], ["C", 0.6667, 1.0, 0.0592], ["C", 0.8333, 0.3333, 0.0592], ["C", 0.0, 0.6667, 0.0592], ["C", 0.0, 0.1667, 0.0592], ["Si", 0.1667, 0.5, 0.0948], ["Si", 0.3333, 0.8333, 0.0948], ["Si", 0.1667, 1.0, 0.0948], ["Si", 0.3333, 0.3333, 0.0948], ["Si", 0.5, 0.6667, 0.0948], ["Si", 0.5, 0.1667, 0.0948], ["Si", 0.6667, 0.5, 0.0948], ["Si", 0.8333, 0.8333, 0.0948], ["Si", 0.6667, 1.0, 0.0948], ["Si", 0.8333, 0.3333, 0.0948], ["Si", 0.0, 0.6667, 0.0948], ["Si", 0.0, 0.1667, 0.0948], ["C", 0.1667, 0.6667, 0.1067], ["C", 0.3333, 0.0, 0.1067], ["C", 0.1667, 0.1667, 0.1067], ["C", 0.3333, 0.5, 0.1067], ["C", 0.5, 0.8333, 0.1067], ["C", 0.5, 0.3333, 0.1067], ["C", 0.6667, 0.6667, 0.1067], ["C", 0.8333, 0.0, 0.1067], ["C", 0.6667, 0.1667, 0.1067], ["C", 0.8333, 0.5, 0.1067], ["C", 0.0, 0.8333, 0.1067], ["C", 0.0, 0.3333, 0.1067], ["Si", 0.1667, 0.6667, 0.1423], ["Si", 0.3333, 0.0, 0.1423], ["Si", 0.1667, 0.1667, 0.1423], ["Si", 0.3333, 0.5, 0.1423], ["Si", 0.5, 0.8333, 0.1423], ["Si", 0.5, 0.3333, 0.1423], ["Si", 0.6667, 0.6667, 0.1423], ["Si", 0.8333, 0.0, 0.1423], ["Si", 0.6667, 0.1667, 0.1423], ["Si", 0.8333, 0.5, 0.1423], ["Si", 0.0, 0.8333, 0.1423], ["Si", 0.0, 0.3333, 0.1423], ["C", 1.0, 0.5, 0.154], ["C", 0.1667, 0.8333, 0.154], ["C", 0.0, 0.0, 0.154], ["C", 0.1667, 0.3333, 0.154], ["C", 0.3333, 0.6667, 0.154], ["C", 0.3333, 0.1667, 0.154], ["C", 0.5, 0.5, 0.154], ["C", 0.6667, 0.8333, 0.154], ["C", 0.5, 1.0, 0.154], ["C", 0.6667, 0.3333, 0.154], ["C", 0.8333, 0.6667, 0.154], ["C", 0.8333, 0.1667, 0.154], ["Si", 1.0, 0.5, 0.1897], ["Si", 0.1667, 0.8333, 0.1897], ["Si", 0.0, 0.0, 0.1897], ["Si", 0.1667, 0.3333, 0.1897], ["Si", 0.3333, 0.6667, 0.1897], ["Si", 0.3333, 0.1667, 0.1897], ["Si", 0.5, 0.5, 0.1897], ["Si", 0.6667, 0.8333, 0.1897], ["Si", 0.5, 1.0, 0.1897], ["Si", 0.6667, 0.3333, 0.1897], ["Si", 0.8333, 0.6667, 0.1897], ["Si", 0.8333, 0.1667, 0.1897], ["C", 0.1667, 0.6667, 0.2016], ["C", 0.3333, 0.0, 0.2016], ["C", 0.1667, 0.1667, 0.2016], ["C", 0.3333, 0.5, 0.2016], ["C", 0.5, 0.8333, 0.2016], ["C", 0.5, 0.3333, 0.2016], ["C", 0.6667, 0.6667, 0.2016], ["C", 0.8333, 0.0, 0.2016], ["C", 0.6667, 0.1667, 0.2016], ["C", 0.8333, 0.5, 0.2016], ["C", 0.0, 0.8333, 0.2016], ["C", 0.0, 0.3333, 0.2016], ["H", 0.1667, 0.6667, 0.2217], ["H", 0.3333, 0.0, 0.2217], ["H", 0.1667, 0.1667, 0.2217], ["H", 0.3333, 0.5, 0.2217], ["H", 0.5, 0.8333, 0.2217], ["H", 0.5, 0.3333, 0.2217], ["H", 0.6667, 0.6667, 0.2217], ["H", 0.8333, 0.0, 0.2217], ["H", 0.6667, 0.1667, 0.2217], ["H", 0.8333, 0.5, 0.2217], ["H", 0.0, 0.8333, 0.2217], ["H", 0.0, 0.3333, 0.2217], ["O", 0.5536, 0.6508, 0.837], ["Sr", 0.8395, 0.9991, 0.6705], ["Sr", 0.0234, 0.1629, 0.9417], ["Sr", 0.7763, 0.049, 0.8789], ["Sr", 0.0778, 0.1985, 0.5747], ["O", 0.6505, 0.3225, 0.5484], ["O", 0.3534, 0.3035, 0.8505], ["O", 0.4848, 0.8621, 0.8074], ["Sr", 0.538, 0.9249, 0.7638], ["O", 0.7796, 0.5291, 0.651], ["O", 0.1998, 0.373, 0.5463], ["Sr", 0.3996, 0.4737, 0.7569], ["Sr", 0.2211, 0.9496, 0.7096], ["O", 0.5915, 0.8296, 0.9055], ["Sr", 0.9361, 0.5503, 0.7041], ["In", 0.0795, 0.4001, 0.8912], ["Sr", 0.8107, 0.5141, 0.5752], ["O", 0.6366, 0.9427, 0.6002], ["O", 0.3334, 0.9056, 0.5942], ["Sr", 0.382, 0.8717, 0.8946], ["O", 0.8155, 0.8517, 0.6344], ["O", 0.2578, 0.4068, 0.9144], ["O", 0.6706, 0.3279, 0.967], ["O", 0.1389, 0.5912, 0.9146], ["O", 0.3647, 0.4709, 0.7132], ["Sr", 0.7999, 0.8302, 0.5794], ["O", 0.9746, 0.4835, 0.5473], ["O", 0.3452, 0.6882, 0.9686], ["O", 0.7142, 0.3622, 0.8363], ["O", 0.3675, 0.6188, 0.5964], ["O", 0.5577, 0.0591, 0.8696], ["Sr", 0.5937, 0.1007, 0.8255], ["O", 0.9834, 0.7361, 0.5981], ["Sr", 0.4247, 0.7351, 0.7078], ["O", 0.0439, 0.1744, 0.8834], ["O", 0.0028, 0.9811, 0.5499], ["O", 0.3884, 0.0893, 0.6733], ["O", 0.9818, 0.3919, 0.7351], ["Sr", 0.6719, 0.6905, 0.9415], ["Sr", 0.7062, 0.8684, 0.8134], ["Sr", 0.4923, 0.5815, 0.8833], ["O", 0.9898, 0.0802, 0.7197], ["Sr", 0.1475, 0.5959, 0.5786], ["In", 0.1263, 0.5357, 0.762], ["In", 0.575, 0.1511, 0.6946], ["O", 0.068, 0.4929, 0.6657], ["O", 0.6777, 0.7771, 0.7006], ["O", 0.6305, 0.2647, 0.613], ["Sr", 0.8524, 0.3356, 0.6422], ["O", 0.6047, 0.4687, 0.906], ["O", 0.0097, 0.9854, 0.9681], ["Sr", 0.8535, 0.6882, 0.7734], ["Sr", 0.1097, 0.2378, 0.8393], ["O", 0.6303, 0.8021, 0.548], ["O", 0.6298, 0.5642, 0.597], ["Sr", 0.453, 0.1624, 0.5772], ["O", 0.1308, 0.4671, 0.8521], ["O", 0.4345, 0.431, 0.6468], ["O", 0.316, 0.1799, 0.5472], ["Sr", 0.667, 0.3135, 0.8803], ["Sr", 0.1138, 0.3285, 0.6997], ["Sr", 0.217, 0.1084, 0.6456], ["In", 0.2187, 0.5222, 0.9456], ["Sr", 0.4925, 0.001, 0.635], ["O", 0.175, 0.3421, 0.9688], ["O", 0.6721, 0.3614, 0.7091], ["O", 0.337, 0.6723, 0.5467], ["O", 0.2079, 0.1026, 0.6], ["O", 0.6132, 0.4825, 0.7757], ["O", 0.4027, 0.7612, 0.6567], ["Sr", 0.9371, 0.172, 0.7622], ["Sr", 0.4475, 0.5272, 0.5629], ["O", 0.8683, 0.1571, 0.547], ["O", 0.8043, 0.6673, 0.5466], ["O", 0.0358, 0.5155, 0.969], ["O", 0.329, 0.0404, 0.9152], ["O", 0.3093, 0.1472, 0.9704], ["Sr", 0.7213, 0.3453, 0.7547], ["Sr", 0.8679, 0.4755, 0.939], ["O", 0.8483, 0.6632, 0.9666], ["O", 0.4778, 0.0055, 0.7244], ["O", 0.1612, 0.8109, 0.5478], ["O", 0.345, 0.6696, 0.7562], ["In", 0.8361, 0.8673, 0.7276], ["O", 0.9718, 0.5541, 0.7825], ["Sr", 0.2145, 0.9184, 0.9534], ["O", 0.7252, 0.1674, 0.78], ["In", 0.1975, 0.7163, 0.6647], ["O", 0.8395, 0.1056, 0.8323], ["O", 0.0736, 0.2068, 0.6596], ["O", 0.1564, 0.3888, 0.7873], ["In", 0.917, 0.7349, 0.6352], ["O", 0.7799, 0.8857, 0.7661], ["Sr", 0.5535, 0.7114, 0.6276], ["Sr", 0.2797, 0.2064, 0.8912], ["Sr", 0.2025, 0.4279, 0.6342], ["O", 0.5016, 0.506, 0.9679], ["Sr", 0.329, 0.621, 0.8202], ["In", 0.1484, 0.9175, 0.5785], ["O", 0.993, 0.3533, 0.6038], ["O", 0.847, 0.1729, 0.9677], ["O", 0.8562, 0.2893, 0.9035], ["O", 0.0966, 0.8378, 0.6588], ["In", 0.4682, 0.8395, 0.5736], ["Sr", 0.921, 0.3832, 0.8177], ["Sr", 0.6389, 0.0195, 0.9438], ["Sr", 0.7579, 0.1864, 0.58], ["In", 0.5948, 0.4254, 0.6269], ["O", 0.1941, 0.7248, 0.7036], ["Sr", 0.4744, 0.3097, 0.9433], ["Sr", 0.5522, 0.436, 0.8226], ["O", 0.6706, 0.8556, 0.9688], ["Sr", 0.5662, 0.5, 0.6889], ["O", 0.4607, 0.9902, 0.97], ["O", 0.6989, 0.121, 0.6674], ["O", 0.5155, 0.0125, 0.5485], ["O", 0.934, 0.7412, 0.7311]]}, "definitions": "The barrier for holes is the channel's valence edge less the insulator's, and that for electrons is the insulator's conduction edge less the channel's. By our own rule, the glass's valence edge passes over one filled level for every 20 anions, which in oxides usually puts it 0.2 to 0.7 eV under the highest, and with nitrogen can put it further. Its conduction edge passes over up to as many empty levels that are spread over fewer than ten atoms.", "run_times": ["r²SCAN and HSE06 on the channel's crystal (8 atoms): 8 s on 16 vCPUs (Intel Xeon).", "melt, quench and vibrations of the glass with PET-MAD, 6 runs (105 atoms): 1,343 to 1,668 s each on 4 vCPUs (AMD EPYC).", "r²SCAN relaxation of the glass in the DFT code, 6 runs (105 atoms): 202 to 889 s each on 16 vCPUs (AMD EPYC, Intel Xeon).", "levels of the glass in the DFT code, once with HSE06 and twice with dielectric-dependent PBE0, 6 runs (105 atoms): 339 to 580 s each on 16 vCPUs (AMD EPYC, Intel Xeon).", "melt and quench of the insulator on the channel with PET-MAD, 10 runs (285 atoms): 928 to 1,990 s each on 16 vCPUs (AMD EPYC).", "r²SCAN relaxation of the stack in the DFT code, 10 runs (381 atoms): 264 to 814 s each on 16 vCPUs (AMD EPYC, Intel Xeon)."]}